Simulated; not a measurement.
{"step": "AlF* + H* → Al* + HF*", "face": "Rh(100)", "about": "Part of a network of reactions for the thermal atomic layer deposition of Rh on itself. The slab was cut from the crystal at rev-vdW-DF2's lattice (a = 3.811 Å), and is 7.6 Å thick, with its lowest 60% of atoms held. In rev-vdW-DF2 its surface energy is 14% above that of the lowest face that was tried, (111). In rev-vdW-DF2's tests of this slab with Cl, CO and an adatom, a finer k-mesh than the energies' moved an energy of adsorption by up to 0.01 eV (0.6%), a wider cell (where the site was the same) by 0.007 eV (0.4%), and more held layers by 0.02 eV (1.1%), where the percentages are of those energies' mean size.", "method": "Plane-wave PAW DFT in our DFT code. rev-vdW-DF2 made the structures and vibrations, from starts that learned potentials proposed, and r²SCAN+rVV10, optB88-vdW and RPBE are single points on those structures. optB88-vdW is close kin to rev-vdW-DF2, so their agreement shows little, and RPBE has no dispersion, so it binds large fragments too weakly. A star marks what is adsorbed. Each fragment is alone in its cell on a clean face, where a film that grows is crowded and rough. Energies are electronic, with no zero-point energy unless they say so. The slab is Rh80, with its lowest 48 atoms held, in a cell of 1.16 nm² by 25 Å, with a dipole correction. Its k-mesh is 2×2 shifted for structures and 3×3 for energies, which are extrapolated from a Gaussian smearing of 0.2 eV. Each energy had a search for lower electronic states. rev-vdW-DF2's also tested for a magnet, and the other methods have spin only where it found one. Wavenumbers are with the slab held still, so by the reduced mass the stretch of a bond to one of its atoms is too low, by up to about half where that atom is much the lighter. Reactants and products are each at their lowest found, and apart, from runs that aren't among those timed here. Atoms count as bonded within 1.22 times the sum of their covalent radii plus 0.1 Å, and hollows of different stacking aren't told apart.", "search": "The learned potential PET-MAD began 18 scans and 40 guesses with the bonds half made, and refined the lowest, which it also tried at 24 other places. Another learned potential climbed from 32 copies of the lowest tops. DFT tried 2 of the lowest paths, and a lower one may exist. Moves between sites and conformers are taken to be faster than the step. One calculator jumped between all these structures, which is the likely cause of any warning on its trajectory's energy.", "known_errors": ["Against 15 barriers of small molecules on Ru, Rh, Ir and NiAl, derived from measurements (three are those of functionals that match molecular beams, one of them RPBE), the mean absolute error was 0.41 eV (46% of the mean size) in rev-vdW-DF2, 0.50 (55%) in r²SCAN+rVV10, 0.35 (39%) in optB88-vdW and 0.16 (18%) in RPBE. On average rev-vdW-DF2 put the 7 from the gas 0.56 eV (77%) too low, the 5 splittings on the surface 0.29 eV (31%) too low and the 3 recombinations 0.28 eV (22%) too high. In rev-vdW-DF2, 29 differences between them of over 0.2 eV (0.87 on average) were 58% off, and 86% had the right sign. So rev-vdW-DF2 missed our pass mark (0.2 eV and 25%, with differences under 50% off and 85% right in sign). RPBE met it. Trends between faces are barely tested. No measured case had a halogen, a precursor or a large ligand, or was on Mo or a silicide.", "In all 26 whole reactions that were checked against tabulated enthalpies (of metal halides, carbonyls and RuO₄), all four methods put the way from the gaseous precursor to the film too far uphill, by a mean 1.6 to 1.9 eV a molecule (47% to 57% of the mean size). Their spread doesn't show this error, and how it's shared among the steps is unknown.", "A random 162 steps were searched again on PET-MAD alone, about three times as hard and from another seed. In rev-vdW-DF2 its top was over 0.1 eV lower (about 14% of a typical barrier) in 24, and that much higher in 11. Only 10 of the lower ones were converged saddles that lead to the products, and those were at most 0.5 eV lower.", "As a test of the program alone, VASP made r²SCAN+rVV10 single points on the same structures for 1099 steps of smaller fragments without spin. Its barriers differed from our DFT code's by a mean 0.004 eV (0.6% of their mean size), and by at most 0.03."], "outcome": "In DFT a rough band between a minimum of the reactants and one of the products showed no saddle above both, so the top is the highest minimum on it.", "top_above_the_reactants_eV": {"rev-vdW-DF2": 2.04, "r²SCAN+rVV10": 2.25, "optB88-vdW": 2.07, "RPBE": 1.99, "range": "0.26 eV, 12% of their mean size (0.21 eV without RPBE)"}, "reaction_energy_eV": {"rev-vdW-DF2": 2.1, "r²SCAN+rVV10": 2.27, "optB88-vdW": 2.13, "RPBE": 2.07, "range": "0.20 eV, 9% of their mean size (0.17 eV without RPBE)", "signs": "agree"}, "rates": {"about": "By transition-state theory, at kT/h over the highest in free energy of the top and the two sides, with no tunnelling, diffusion or count of equivalent paths. Where two fragments meet, a constant is per site, and is to be multiplied by both coverages. The adsorbate's atoms vibrate harmonically on a rigid slab, with imaginary modes and those under 50 cm⁻¹ raised to that, which understates the entropy of what is loosely bound.", "°C": [200, 300, 400], "forward": {"rev-vdW-DF2_zero_point_change_to_the_top_eV": 0.05, "rev-vdW-DF2_prefactor_over_the_top_at_300_°C_per_s": "1.8e+14", "log10_rate_constant_per_s": {"rev-vdW-DF2": [-8.7, -4.5, -1.6], "r²SCAN+rVV10": [-10.5, -6.0, -2.9], "optB88-vdW": [-9.0, -4.8, -1.8], "RPBE": [-8.4, -4.3, -1.4], "range": [2.1, 1.7, 1.5], "range_without_RPBE": [1.8, 1.5, 1.3]}}, "backward": "In every method its free energy only falls, so it's at the theory's ceiling of kT/h, about 1e13 per s."}, "in_rev-vdW-DF2": {"apart": {"AlF*": "Al to 4 Rh", "H*": "H to 2 Rh", "Al*": "Al to 4 Rh", "HF*": "no bond to the slab"}, "along_the_path": {"before": {"eV_against_the_top_on_the_structures_mesh": -1.95, "parting_Al1–F2_Å": 1.66, "forming_F2–H3_Å": 3.16, "bonded": "Al to 4 Rh; H to 2 Rh"}, "top": {"eV_against_the_top_on_the_structures_mesh": 0.0, "parting_Al1–F2_Å": 3.95, "forming_F2–H3_Å": 0.95, "bonded": "Al to 4 Rh"}, "after": {"eV_against_the_top_on_the_structures_mesh": 0.0, "parting_Al1–F2_Å": 3.95, "forming_F2–H3_Å": 0.95, "bonded": "Al to 4 Rh"}}, "at_the_top": {"bonds_to_the_slab_Å": {"Al1–Rh(s)": [2.46, 2.46, 2.46, 2.47]}, "own_bonds_Å": {"F2–H3": 0.95}, "bader_charge_e": 1.25, "bader_charges_e": {"Al1": 1.35, "F2": -0.73, "H3": 0.63}, "work_function_eV": {"clean": 5.37, "with_it": 5.56}, "d_band_centre_of_the_bonded_atoms_when_clean_eV": -1.69, "largest_move_of_a_slab_atom_Å": 0.06, "wavenumbers_cm-1": "22 30 91 220 223 223 250 278 3454", "structure_Å": "Al1 0.00 0.00 1.55; F2 2.61 -2.58 3.01; H3 2.43 -2.41 2.09; Rh(s) 1.37 -1.37 0.03; Rh(s) 1.37 1.38 0.04; Rh(s) -1.38 -1.37 0.04; Rh(s) -1.38 1.38 0.04"}}, "notes": ["In rev-vdW-DF2, optB88-vdW, RPBE the top lies below the reactants or the products, so the barrier is only the rise to the higher of those."], "run_times": ["a search for a fragment's poses with the learned potential PET-MAD (82 atoms): 111 s on 16 vCPUs (Intel Xeon).", "a search for a step's saddles with the learned potential PET-MAD (83 atoms): 2,921 s on 16 vCPUs (Intel Xeon).", "rev-vdW-DF2 search for a saddle and its ends in our DFT code, with the learned potential PET-MAD choosing the steps (83 atoms): 2,434 s on 16 vCPUs (Intel Xeon).", "rev-vdW-DF2 relaxation of a slab in our DFT code (80 atoms): 67 s on 16 vCPUs (Intel Xeon).", "rev-vdW-DF2 single point on a slab in our DFT code, with a search for lower electronic states, 3 runs (80 to 83 atoms): 36 to 1,245 s each on 16 vCPUs (AMD EPYC, Intel Xeon).", "r²SCAN+rVV10 single point on a slab in our DFT code, with a search for lower electronic states, 2 runs (80 to 83 atoms): 157 to 265 s each on 16 vCPUs (AMD EPYC, Intel Xeon).", "optB88-vdW single point on a slab in our DFT code, with a search for lower electronic states, 2 runs (80 to 83 atoms): 129 to 210 s each on 16 vCPUs (Intel Xeon).", "RPBE single point on a slab in our DFT code, with a search for lower electronic states, 2 runs (80 to 83 atoms): 80 to 153 s each on 16 vCPUs (Intel Xeon).", "searches for saddles and their ends with a learned potential, and not DFT (83 atoms): 40 s on one shared H100.", "rev-vdW-DF2 force constants of an adsorbate by finite differences in our DFT code (83 atoms): 461 s on 16 vCPUs (AMD EPYC)."]}